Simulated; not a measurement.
{"series": "α-In₂Se₃ (fourfold side down) on one layer, antiparallel, on a common lattice", "what_changes": "the lower layer", "about": "These values are gathered from the members' own records, and the series may have further members that aren't given here. A pair of members is compared in the methods that have both. The methods disagree on it if two put it in opposite orders, each by more than any stated margin, and it's otherwise too close to tell if one is within that margin. Signs are counted likewise. A percentage is null where the mean size is within the margin. Agreement between methods doesn't show that they're right.", "quantities": [{"quantity": "the size of the change in the potential's step between the two hollow stackings, in mV", "methods_and_checks": ["Plane-wave PAW DFT in VASP, for free-standing layers with static nuclei, each in its method's own structure. Any values in HSE06 or the RPA are instead single points on the r²SCAN+rVV10 structures. Each layer's type of structure is assumed, and it may never have been made in that form. r²SCAN+rVV10's steps are 10% off measured ones in bilayers and 20% in thicker stacks, for BN and dichalcogenides. It puts MoS₂'s above those of WS₂, MoSe₂ and WSe₂, where the one study of all four puts it lowest. Barriers, binding energies and gaps weren't checked against measurements, and the one wall's width that was is 51% too large. "], "members": [{"member": "α-In₂Se₃ (fourfold side down)", "note": "In r²SCAN+rVV10, rev-vdW-DF2, rev-vdW-DF2 with spin–orbit coupling, optB86b-vdW and LDA a gap is under 0.15 eV, or closed. So small a gap is rough, since the k-mesh and the smearing can move it by a few hundredths of an eV or more. Its own record lists a doubt.", "HSE06-D3(BJ)": 9.1}, {"member": "α-In₂Se₃ (fourfold side up)", "note": "Its own record lists a doubt.", "r²SCAN+rVV10": 1.4, "LDA": 27.4, "HSE06-D3(BJ)": 2.6}]}, {"quantity": "the barrier to sliding out of the lower hollow, in meV per cell"}, {"quantity": "the binding energy, in meV/Å²"}, {"quantity": "the spacing in the lower hollow, in Å", "methods_and_checks": ["Plane-wave PAW DFT in VASP, for free-standing layers with static nuclei, each in its method's own structure. Any values in HSE06 or the RPA are instead single points on the r²SCAN+rVV10 structures. Each layer's type of structure is assumed, and it may never have been made in that form. r²SCAN+rVV10's steps are 10% off measured ones in bilayers and 20% in thicker stacks, for BN and dichalcogenides. It puts MoS₂'s above those of WS₂, MoSe₂ and WSe₂, where the one study of all four puts it lowest. Barriers, binding energies and gaps weren't checked against measurements, and the one wall's width that was is 51% too large. "], "members": [{"member": "α-In₂Se₃ (fourfold side down)", "note": "In r²SCAN+rVV10, rev-vdW-DF2, rev-vdW-DF2 with spin–orbit coupling, optB86b-vdW and LDA a gap is under 0.15 eV, or closed. So small a gap is rough, since the k-mesh and the smearing can move it by a few hundredths of an eV or more. Its own record lists a doubt.", "r²SCAN+rVV10": 3.108, "LDA": 2.832}, {"member": "α-In₂Se₃ (fourfold side up)", "note": "Its own record lists a doubt.", "r²SCAN+rVV10": 3.13, "LDA": 2.892}]}, {"quantity": "the gap in the hollow that is lower in r²SCAN+rVV10, in eV", "methods_and_checks": ["Plane-wave PAW DFT in VASP, for free-standing layers with static nuclei, each in its method's own structure. Any values in HSE06 or the RPA are instead single points on the r²SCAN+rVV10 structures. Each layer's type of structure is assumed, and it may never have been made in that form. r²SCAN+rVV10's steps are 10% off measured ones in bilayers and 20% in thicker stacks, for BN and dichalcogenides. It puts MoS₂'s above those of WS₂, MoSe₂ and WSe₂, where the one study of all four puts it lowest. Barriers, binding energies and gaps weren't checked against measurements, and the one wall's width that was is 51% too large. "], "members": [{"member": "α-In₂Se₃ (fourfold side down)", "note": "In r²SCAN+rVV10, rev-vdW-DF2, rev-vdW-DF2 with spin–orbit coupling, optB86b-vdW and LDA a gap is under 0.15 eV, or closed. So small a gap is rough, since the k-mesh and the smearing can move it by a few hundredths of an eV or more. Its own record lists a doubt.", "r²SCAN+rVV10": -0.039, "HSE06": 0.201}, {"member": "α-In₂Se₃ (fourfold side up)", "note": "Its own record lists a doubt.", "r²SCAN+rVV10": 0.929, "LDA": 0.473, "HSE06": 1.283}]}]}